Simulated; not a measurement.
{"subject": "Diffusion of one Pd adatom on one layer of pseudomorphic Pd on Cu(100)", "series": ["Adatoms on one layer of pseudomorphic Pd on Cu(100), in which the adatom changes", "Pd adatoms on Cu(100), with a pseudomorphic cap beneath them, in which the cap changes"], "substrate": "The cell has Cu₆₄Pd₁₆ and one adatom, in 10.07 × 10.07 Å at 90°, and is 22.6 Å high. It was cut from the fcc crystal (a = 3.561 Å in r²SCAN+rVV10), with close-packed rows along x, and its lowest 32 atoms are held. The added element's arrangement is a chosen model, begun on the sites that continue the metal's own stacking, and wasn't compared with others, such as mixed, clustered or misfitted ones. The clean slab was relaxed in each semilocal method, also from one random shake, after which it distorted by up to 0.44 Å in r²SCAN+rVV10 (which lowers the cell by 1.28 eV). Each method keeps its own lowest structure, and the others' began from r²SCAN+rVV10's. The lowest site's slab was also relaxed without its adatom. It ended under that clean slab, by 0.29 eV in r²SCAN+rVV10 (with atoms moved by up to 1.0 Å), 0.19 eV in PBEsol (with atoms moved by up to 1.0 Å) and 0.25 eV in RPBE (with atoms moved by up to 1.1 Å). So there adsorption energies count from that reconstructed layer, which this cell's size may select, and whose arrangement the site may or may not share. The clean surface's other values, the changes from it and the names of places are of the first structure. No other reconstruction was tried, whatever the real face does.", "method": {"r²SCAN+rVV10": "Plane-wave PAW in the DFT code, with a cutoff of 450 eV (the middle of a smooth one), 3 × 3 k-points centred on Γ, Gaussian smearing of 0.15 eV extrapolated to zero, and a dipole correction. Spin is collinear, with a free moment. Each site and saddle is converged to 0.03 eV/Å on DFT's own forces, and each saddle's DFT curvature along its path is negative or nearly zero, unless a doubt says otherwise. Forces had an SCF tolerance of 1e-6 eV an atom, which is looser than the default. Each energy had the default, and the program's search for lower electronic states.", "PBEsol": "Converged in the same way at its own lattice constant (+0.1%), with a cutoff of 420 eV. r²SCAN+rVV10's points didn't give its barriers, so it had a search of its own, from those paths.", "RPBE": "Converged in the same way at its own lattice constant (+3.2%), with a cutoff of 420 eV. r²SCAN+rVV10's points didn't give its barriers, so it had a search of its own, from those paths.", "search": "The learned potential PET-MAD-S v1.6.0, corrected to this case's 78 r²SCAN+rVV10 points, proposed the structures. From 10 unlike places it found 15 sites and traced 77 paths between sites, and 6 exchanges with one surface atom, of which DFT followed the lowest if it came within about 0.6 eV of the hops. Every energy here is DFT's, but which sites a saddle joins, and the stability of each point in other directions, rest on that corrected potential. An exchange that DFT didn't follow can still end far below the adatom's lowest site.", "left_out": "The energies have no zero-point or thermal part, and no spin–orbit coupling. The cell is neutral, and the surface has no defects but those named."}, "known_errors": ["No measurement on a strained, capped, alloyed or partly covered metal was compared. Against 87 measured barriers on flat faces, mostly of metals, r²SCAN+rVV10's median error is 26% (0.08 eV), more often too high than too low, which misses our mark of 20%. Between cases that share an adatom or a substrate and differ by over 0.1 eV, it has the right order in 169 of 186 pairs, with a mean error of 47% of the mean difference. The measurements have errors too, and those of different laboratories sometimes differ severalfold. On the 67 that all three have, the median errors are 25% in r²SCAN+rVV10, 26% in PBEsol and 19% in RPBE.", "Against 26 measured adsorption energies of metal atoms, nearly all on metals, r²SCAN+rVV10's median error is 26% (0.53 eV; always guessing the measured median gives 15%), and it binds too strongly in 21. That misses our mark of 10%.", "A harder search from other starts, begun on another potential, was made for 24 random cases of this sort. It changed none of 31 barriers by over 0.03 eV, and 2 more had a value in only one of the searches. Rearranged structures are only met by chance, and it met one over 0.1 eV below the usual search's lowest in 1 of those cases. In one its lowest site was 1.6 eV (20%) higher.", "In 15 random cases on flat metals, two more layers with a finer k-mesh and more vacuum changed barriers by a mean of 0.01 eV (2% of their mean size) and at most 0.03 eV, and adsorption energies by a mean of 0.04 eV (1% or less of their mean size) and at most 0.14 eV. In 1 case the larger cell gave no barrier. In one more the two cells' lowest sites were unlike structures, 2.8 eV apart.", "In 11 random cases on flat metals, a wider cell changed barriers by a mean of 0.01 eV (3% of their mean size) and at most 0.07 eV, and adsorption energies by a mean of 0.04 eV (1% of their mean size) and at most 0.11 eV. In one more the two cells' lowest sites were unlike structures, 1.1 eV apart."], "meanings": "An adsorption energy is from the clean slab and the free atom, and is negative where the atom binds. A barrier for hopping is the highest saddle on the lowest route that was found from the adatom's lowest site to a copy of it, less that site's energy. A structure counts as rearranged, and not as a site, if an atom of the slab has left its place, or if the adatom lies over 2 Å below where it would touch the slab from above (by covalent radii).", "doubts": ["Some of these results are doubtful; see the notes after them."], "energies_eV": {"adsorption energy": {"r²SCAN+rVV10": -3.399, "PBEsol": -3.42, "RPBE": -2.356}}, "not_found": ["The barrier for hopping in the easiest direction isn't given in r²SCAN+rVV10, as r²SCAN+rVV10's lowest route slides a whole endless row of the surface, which only so small a cell allows. That route's top lies 0.55 eV above the site.", "The barrier for hopping in the easiest direction isn't given in PBEsol, as PBEsol's lowest route slides a whole endless row of the surface, which only so small a cell allows. That route's top lies 0.57 eV above the site.", "The barrier for hopping in the easiest direction isn't given in RPBE, as a structure that it uses has a whole endless row of the surface slid along, which only so small a cell allows."], "agreement_between_methods": ["The adsorption energy spans 1.064 eV among these 3 methods, or 35% of their mean size.", "They agree on the sign of each energy that more than one of them gives."], "sites_and_saddles_in_r²SCAN+rVV10": {"lowest site": {"nearest_neighbours_A": "4 Pd at 2.64", "height_over_the_clean_slab's_outermost_atom_A": 1.78, "most_displaced_atom_of_the_slab": "Pd, by 1.02 Å, with its neighbours 2 Pd at 2.51, 2 Cu at 2.55, 4 Pd at 2.71 Å", "adatom's_Bader_charge_e": 0.0, "adatom's_Hirshfeld_moment_muB": 0.0, "change_in_the_work_function_eV": -0.26, "atoms_around_the_adatom_A": "Pd 0.00 0.00 0.00; Pd -1.36 -1.27 -1.87; Pd -1.36 1.27 -1.87; Pd 1.34 -1.27 -1.89; Pd 1.34 1.28 -1.89; Cu -0.06 0.00 -3.76; Pd 3.71 0.00 -1.60"}, "saddle of the hop, whose barrier isn't given": {"energy_over_the_lowest_site_eV": 0.549, "nearest_neighbours_A": "2 Pd at 2.55, 2 Pd at 3.00", "height_over_the_clean_slab's_outermost_atom_A": 2.0, "most_displaced_atom_of_the_slab": "Pd, by 1.60 Å, with its neighbours 2 Pd at 2.52, 1 Cu at 2.58, 1 Cu at 2.59, 2 Pd at 2.81, 2 Pd at 2.89, 1 Pd at 3.00 Å", "adatom's_Bader_charge_e": 0.0, "adatom's_Hirshfeld_moment_muB": 0.0, "change_in_the_work_function_eV": -0.27, "adatom's_rough_share_of_the_motion_along_the_path": 0.96, "atoms_around_the_adatom_A": "Pd 0.00 0.00 0.00; Pd 0.00 1.28 -2.20; Pd 0.00 -1.28 -2.20; Pd -2.45 0.00 -1.73; Pd 2.45 0.00 -1.73; Pd -2.52 2.51 -1.87; Pd 2.52 2.51 -1.87; Pd -2.52 -2.51 -1.87; Pd 2.52 -2.51 -1.87"}, "other site 1": {"energy_over_the_lowest_site_eV": 0.0, "nearest_neighbours_A": "4 Pd at 2.64", "height_over_the_clean_slab's_outermost_atom_A": 1.78, "most_displaced_atom_of_the_slab": "Pd, by 1.03 Å, with its neighbours 2 Pd at 2.52, 2 Cu at 2.56, 2 Pd at 2.70, 2 Pd at 2.71 Å", "adatom's_Bader_charge_e": 0.0, "adatom's_Hirshfeld_moment_muB": 0.0, "change_in_the_work_function_eV": -0.26, "atoms_around_the_adatom_A": "Pd 0.00 0.00 0.00; Pd 1.35 1.27 -1.88; Pd 1.35 -1.28 -1.87; Pd -1.34 1.27 -1.89; Pd -1.34 -1.28 -1.88; Cu 0.06 0.00 -3.76; Pd -3.71 0.00 -1.60"}, "other site 2": {"energy_over_the_lowest_site_eV": 0.355, "place": "a bridge", "nearest_neighbours_A": "2 Pd at 2.63, 2 Pd at 2.64", "height_over_the_clean_slab's_outermost_atom_A": 1.87, "most_displaced_atom_of_the_slab": "Pd, by 0.62 Å", "adatom's_Bader_charge_e": 0.0, "adatom's_Hirshfeld_moment_muB": 0.0, "change_in_the_work_function_eV": -0.29, "atoms_around_the_adatom_A": "Pd 0.00 0.00 0.00; Pd 0.99 1.57 -1.87; Pd -0.99 -1.57 -1.87; Pd 1.58 -1.00 -1.86; Pd -1.58 1.00 -1.86; Cu 0.00 0.00 -3.80; Pd 3.48 0.96 -1.86; Pd -3.48 -0.96 -1.86; Pd 0.94 -3.49 -1.85; Pd -0.94 3.49 -1.85"}}, "in_the_other_searches": {"PBEsol": {"lowest site": {"nearest_neighbours_A": "4 Pd at 2.62", "size_of_the_adatom's_moment_muB": 0.0}, "saddle of the easiest hop": {"nearest_neighbours_A": "1 Pd at 2.53, 2 Pd at 2.61", "size_of_the_adatom's_moment_muB": 0.0}}, "RPBE": {"lowest site": {"nearest_neighbours_A": "4 Pd at 2.70", "size_of_the_adatom's_moment_muB": 0.0}, "saddle of the easiest hop": {"nearest_neighbours_A": "2 Pd at 2.60", "size_of_the_adatom's_moment_muB": 0.0}}}, "clean_surface": {"work_function_eV": {"r²SCAN+rVV10": 5.12, "PBEsol": 5.21, "RPBE": 4.9}, "top_layer's_d_band_centre_from_the_Fermi_level_eV": {"r²SCAN+rVV10": {"Pd": -2.25}}}, "free_atom": {"moment_muB": {"r²SCAN+rVV10": 0.0, "PBEsol": 0.0, "RPBE": 0.0}}, "notes_on_the_results": {"doubts": ["In PBEsol a path between sites that is lower than the hop leads down into a rearranged structure, on the corrected potential. It wasn't counted as a hop, so the atom may well sink or react before it hops, and no rates are given.", "At the other site 2 an atom far from the adatom has moved by 0.6 Å, so its energy probably depends on the cell's size."]}, "run_times": ["r²SCAN+rVV10 relaxation of a bulk metal in the DFT code (1 atoms): 8 s on 8 vCPUs (AMD EPYC).", "r²SCAN+rVV10 relaxation of a clean slab (80 atoms): 421 s on 16 vCPUs (AMD EPYC).", "search for sites and paths on the learned potential PET-MAD-S v1.6.0 (81 atoms): 1,706 s on 8 vCPUs (AMD EPYC).", "r²SCAN+rVV10 single points that steer the search in the DFT code, 26 runs (81 atoms): 140 to 397 s each on 16 vCPUs (AMD EPYC, AMD EPYC 9755, AMD EPYC 9R45, Intel Xeon, Intel Xeon 6975P-C).", "search for sites and paths on the learned potential PET-MAD-S v1.6.0, corrected to the DFT points so far (81 atoms): 7,277 s on 8 vCPUs (AMD EPYC).", "search for sites and paths on the learned potential PET-MAD-S v1.6.0, corrected to the DFT points so far, 24 runs (81 atoms): 1,482 to 14,459 s each on 16 vCPUs (AMD EPYC, Intel Xeon).", "r²SCAN+rVV10 points that settle a minimum, and its search for lower states, in the DFT code, 4 runs (81 atoms): 534 to 1,812 s each on 16 vCPUs (AMD EPYC, Intel Xeon, Intel Xeon 6975P-C).", "r²SCAN+rVV10 points that settle a saddle, and its search for lower states, in the DFT code, 6 runs (81 atoms): 712 to 3,260 s each on 16 vCPUs (AMD EPYC, Intel Xeon, Intel Xeon 6975P-C).", "r²SCAN+rVV10 single point of a clean slab, with the search for lower states, in the DFT code (80 atoms): 377 s on 16 vCPUs (AMD EPYC).", "r²SCAN+rVV10 states of a free atom in the DFT code (1 atoms): 108 s on 8 vCPUs (AMD EPYC).", "PBEsol relaxation of a bulk metal in the DFT code (1 atoms): 7 s on 8 vCPUs (AMD EPYC).", "PBEsol relaxation of a clean slab, 2 runs (80 atoms): 18 to 252 s each on 16 vCPUs (AMD EPYC).", "PBEsol single point of a clean slab, with the search for lower states, in the DFT code (80 atoms): 348 s on 16 vCPUs (AMD EPYC).", "PBEsol states of a free atom in the DFT code (1 atoms): 14 s on 8 vCPUs (AMD EPYC).", "PBEsol points that settle a minimum, and its search for lower states, in the DFT code, 3 runs (81 atoms): 234 to 966 s each on 16 vCPUs (AMD EPYC, Intel Xeon).", "PBEsol points that settle a saddle, and its search for lower states, in the DFT code, 9 runs (81 atoms): 266 to 1,120 s each on 16 vCPUs (AMD EPYC, Intel Xeon).", "PBEsol single points that steer the search in the DFT code, 11 runs (81 atoms): 72 to 343 s each on 16 vCPUs (AMD EPYC, AMD EPYC 9755, Intel Xeon, Intel Xeon Platinum 8375C).", "PBEsol points that settle a saddle, and its search for lower states, in the DFT code, 4 runs (81 atoms): 31 to 44 s each on one H100.", "RPBE relaxation of a bulk metal in the DFT code (1 atoms): 6 s on 8 vCPUs (AMD EPYC).", "RPBE relaxation of a clean slab, 2 runs (80 atoms): 21 to 238 s each on 16 vCPUs (AMD EPYC).", "RPBE single point of a clean slab, with the search for lower states, in the DFT code (80 atoms): 441 s on 16 vCPUs (Intel Xeon).", "RPBE states of a free atom in the DFT code (1 atoms): 18 s on 8 vCPUs (AMD EPYC).", "RPBE points that settle a minimum, and its search for lower states, in the DFT code, 4 runs (81 atoms): 397 to 726 s each on 16 vCPUs (AMD EPYC, Intel Xeon).", "RPBE points that settle a saddle, and its search for lower states, in the DFT code, 11 runs (81 atoms): 267 to 1,429 s each on 16 vCPUs (AMD EPYC, Intel Xeon).", "RPBE single points that steer the search in the DFT code, 11 runs (81 atoms): 119 to 325 s each on 16 vCPUs (AMD EPYC, AMD EPYC 9755, Intel Xeon, Intel Xeon 6975P-C).", "r²SCAN+rVV10 points that settle a saddle, and its search for lower states, in the DFT code (81 atoms): 49 s on one H100.", "r²SCAN+rVV10 single points that steer the search in the DFT code (81 atoms): 22 s on one H100.", "r²SCAN+rVV10 single points for the adatom's vibrations in the DFT code, 2 runs (81 atoms): 24 to 30 s each on one H100.", "RPBE points that settle a saddle, and its search for lower states, in the DFT code (81 atoms): 42 s on one H100.", "r²SCAN+rVV10 relaxation of a clean slab (80 atoms): 12 s on one H100.", "r²SCAN+rVV10 single point of a clean slab, with the search for lower states, in the DFT code (80 atoms): 29 s on one H100.", "PBEsol relaxation of a clean slab (80 atoms): 10 s on one H100.", "PBEsol single point of a clean slab, with the search for lower states, in the DFT code (80 atoms): 25 s on one H100.", "RPBE relaxation of a clean slab (80 atoms): 10 s on one H100.", "RPBE single point of a clean slab, with the search for lower states, in the DFT code (80 atoms): 26 s on one H100."]}